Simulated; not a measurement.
{"formula": "Li3AlAs2", "space_group": "Ibam", "property": "spin–orbit splittings at the band edges", "method": {"name": "r²SCAN with spin–orbit coupling", "program": "dft", "known_error": "In our tests on 11 semiconductors with no atom heavier than tellurium, r²SCAN's split-off energies were typically 5% under the measured ones (in Carrier and Wei, arXiv:cond-mat/0403409), while its gaps are usually too narrow, and its spin splittings have had only one test against measurement (Sakano et al., arXiv:1205.3005)."}, "notes": ["The bands, and so the gap, were made self-consistent with spin–orbit coupling, with no atom moved.", "The crystal has an inversion, which with time reversal keeps every level twofold, so no band's spins are split.", "Coordinates of k are in the reciprocal axes of the conventional cell.", "The remaining notes are on the crystal's structure and ground state.", "The gap in r²SCAN is typically 20 to 30% too narrow, by our tests."], "caution": "Some of these results are doubtful; see the notes after them.", "structure": {"cell": {"a": 5.624, "b": 12.885, "c": 5.904}, "sites": [["Li", "4a", 0, 0, 0.25], ["Li", "8j", 0.2454, 0.1813, 0], ["Al", "4b", 0.5, 0, 0.25], ["As", "8j", 0.2326, 0.3831, 0]], "relaxed_in": "r²SCAN", "starting_structure": "a calculated one, made by putting other elements into a structure from the Materials Project or the Crystallography Open Database and relaxing it with the learned potential PET-OMat"}, "values": {"r²SCAN_gap_without_the_coupling_eV": 1.54, "r²SCAN_gap_with_the_coupling_eV": 1.5, "valence_top_at": "Γ", "conduction_bottom_at": "near k = (0, 1, 0.06)", "valence_spin_splitting_meV": 0, "valence_spin_splitting_coefficient_α_eV_Å": 0, "conduction_spin_splitting_meV": 0, "conduction_spin_splitting_coefficient_α_eV_Å": 0}, "ground_state": {"method": "r²SCAN", "program": "dft", "energy_above_hull_meV_per_atom": 0, "magnetic_order": "none"}, "notes_on_the_results": {"notes": ["Without the coupling, the valence edge at Γ has three levels within 483 meV. With it, the second pair of levels there lies 211 meV lower than the first, and the third 570 meV lower. The closest fit to one threefold level has a split-off energy of 260 meV. That doesn't count as a value, since levels so far apart may be unrelated, and fit by chance.", "Without the coupling, the conduction edge isn't a threefold level that lies clear of the other bands, so it gets no split-off energy."]}, "run_times": {"this_property": ["r²SCAN+SOC single point with band energies (12 atoms, 48 k-points, with a search for the band edges over many further k-points): 17 s on 16 vCPUs (Intel Xeon)."]}}